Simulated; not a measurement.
{"material": "rutile GeO₂, stress-free", "wanted": "its energy against competing phases", "series": ["rutile MO₂, stress-free: M changes"], "method": "Plane-wave PAW DFT in VASP 6.6.1 (a patched build, r10), at 0 K and without spin, in a neutral periodic cell, Ge₈O₁₆. It has a cutoff of 600 eV, mostly the GW potentials, a correction for Pulay stress, and 16 k-points, moved a quarter of a step off Γ. The learned potential PET-MAD searched for distortions from 34 shaken starts, and PBEsol relaxed its lowest minimum. Each functional relaxed the atoms and the lattice itself, and went on downhill wherever a vibration at Γ was unstable, alone or with a strain, whose stiffness was taken from the learned potential. So only distortions with this cell's period were tried. Each other phase has its own search and relaxations, in a cell and on a k-mesh of its own. The brookite and α-PbO₂-type cells had no test of their vibrations in DFT. HSE06's energies are for the r²SCAN+rVV10 structures, as PBEsol's on a fine k-mesh plus the hybrid's change from it on a coarse one.", "definitions": "A formula unit is that of the undoped host, GeO₂, with its share of any added or missing atoms. Energies have no zero-point or thermal part, and no surfaces. A cell's framework is the bonds of the cations on Ge's sites, up to 1.3 times each one's mean length. The cell counts as its phase while it keeps most of the ideal framework's bonds, gains few others, and keeps roughly its shape, so it may be tilted, distorted, or rebuilt around a dopant. Coordinations are Hoppe's effective ones.", "known_errors": ["Against measurements, where the first method is judged by marks that were set beforehand.", "The enthalpy from undoped rutile to anatase, brookite and α-PbO₂-type TiO₂, in r²SCAN+rVV10, PBEsol, the LDA and HSE06: 3 changes are off by 169%, 287%, 240% and 305% of their mean size (mark 50%); the sign is right in 0, 0, 0 and 0 of 3 (mark 100%). That misses.", "In four cases, finer k-meshes moved these energies by up to 1.5 meV per formula unit (6% of that difference), and HSE06's by up to 4 meV (1% of that one).", "The learned potential slightly favours polar forms. Of the first 135 cells that were searched again from another seed, two ended lower, by 1 and 4 meV per formula unit. "], "the anatase phase's energy over the rutile one's, in meV per formula unit": {"r²SCAN+rVV10": 294.3, "PBEsol": 216.1, "LDA": 267.6, "HSE06": 201.1, "methods_agree_on_the_sign": "yes"}, "the brookite phase's energy over the rutile one's, in meV per formula unit": {"r²SCAN+rVV10": 202.8, "PBEsol": 172.3, "LDA": 192.9, "HSE06": 173.1, "methods_agree_on_the_sign": "yes"}, "the α-PbO₂-type phase's energy over the rutile one's, in meV per formula unit": {"r²SCAN+rVV10": 99.3, "PBEsol": 97.9, "LDA": 90.8, "HSE06": 115.0, "methods_agree_on_the_sign": "yes"}, "each_phase_in_r²SCAN+rVV10": {"rutile": {"space_group": "P4_2/mnm", "a_b_c_A": [4.404, 4.404, 2.875], "volume_per_formula_unit_A3": 27.87, "mean_bond_A_and_coordination": {"Ge": [1.887, 6.0]}, "framework's_bonds": {"ideal": 48, "lost": 0, "new": 0}, "largest_shift_from_an_ideal_site_A": 0.0, "HSE06_gap_eV": 3.77}, "anatase": {"space_group": "I4_1/amd", "a_b_c_A": [3.705, 3.705, 9.021], "volume_per_formula_unit_A3": 30.96, "mean_bond_A_and_coordination": {"Ge": [1.885, 6.0]}, "framework's_bonds": {"ideal": 48, "lost": 0, "new": 0}, "largest_shift_from_an_ideal_site_A": 0.0, "HSE06_gap_eV": 4.53}, "brookite": {"space_group": "Pbca", "a_b_c_A": [8.778, 5.293, 4.982], "volume_per_formula_unit_A3": 28.93, "mean_bond_A_and_coordination": {"Ge": [1.886, 6.0]}, "framework's_bonds": {"ideal": 48, "lost": 0, "new": 0}, "largest_shift_from_an_ideal_site_A": 0.07, "HSE06_gap_eV": 4.17}, "α-PbO₂-type": {"space_group": "Pbcn", "a_b_c_A": [4.304, 5.323, 4.772], "volume_per_formula_unit_A3": 27.33, "mean_bond_A_and_coordination": {"Ge": [1.89, 6.0]}, "framework's_bonds": {"ideal": 24, "lost": 0, "new": 0}, "largest_shift_from_an_ideal_site_A": 0.07, "HSE06_gap_eV": 4.03}}, "run_times": ["a search with the learned potential PET-MAD, 4 runs (12 to 24 atoms): 31 to 55 s each on 16 vCPUs (AMD EPYC, Intel Xeon).", "PBEsol permittivity and Born charges by perturbation theory in Quantum ESPRESSO (24 atoms): 1,494 s on 16 vCPUs (AMD EPYC).", "PBEsol forces on displaced atoms in Quantum ESPRESSO, 3 runs (24 atoms): 299 to 628 s each on 16 vCPUs (AMD EPYC, Intel Xeon)."]}